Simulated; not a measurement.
{"pair": "Sb–Ir", "atomic_numbers": [51, 77], "series": ["Short-range repulsion between Sb and another atom", "Short-range repulsion between Ir and another atom"], "about": "The energy of two neutral atoms as they're pushed together, over that of the separate atoms in the same method. It sets how an ion scatters and slows in plasma etching, sputtering and implantation. Each value is that of the lowest electronic state found with the nuclei at rest. A real collision can be too fast to stay in that state, and can eject electrons, and in a solid the neighbours change the last few eV.", "method": "All-electron calculations in PySCF, spin-unrestricted, with scalar relativity (spin-free X2C), Gaussian nuclei, density fitting and no spin–orbit coupling. The basis is Dyall's uncontracted all-electron triple-zeta one, to which we added even-tempered diffuse functions, and d and f functions in its gaps. It has no counterpoise correction. Of the functionals, r²SCAN is the main one, and only ωB97M-V has a term for dispersion.", "search": "At each distance r²SCAN searched the spins and the numbers of filled σ, π, δ and φ orbitals, in the like double-zeta basis, with real orbitals and the symmetry C2v. It moved one electron at a time, tried the neighbouring distances' configurations and orbitals, and tried opposite spins on the two atoms. The other methods ranked up to twelve of its configurations within 2 eV of its lowest, in that basis. Its own lowest few and each of theirs were then run in the triple-zeta basis, where each method gives its lowest. They all start from r²SCAN's orbitals, so they can miss a state that it puts higher or lacks, as where Hartree–Fock would part the two spins further, or slide into another of the same symmetry. No solution's stability was tested, so one may be a saddle point, and too high. For each free atom, up to eight within 2 eV were run in every method. A d-block atom was also run from every high-spin filling of its s and d orbitals, and of their hybrids. Under about 100 eV, Hartree–Fock then made a like search of its own for the pair, and gives the lower of its two results. MP2 and CCSD(T) weren't run on that search's states.", "correlated_methods": "CCSD(T) is unrestricted MP2 in the triple-zeta basis, plus the difference between CCSD(T) and MP2 in the double-zeta one, without its highest empty orbitals. For the pair it's the lowest over the configurations that are lowest in r²SCAN, ωB97M-V or MP2. A run with an amplitude over 0.6 has broken down, and isn't counted, for the pair or for an atom. CCSD(T) also needs the same Hartree–Fock determinant in both bases. So under 100 eV it isn't given where a jump in the difference between their MP2 correlation energies suggests otherwise, as at about 0.2% of points. MP2 and CCSD(T) correlate the outer 24 of the 128 electrons, and are given only at distances where a gap still lies between those and the rest. In MP2 tests of four heavy pairs that freeze shallow shells, that raised the repulsion by up to 4% at 20 to 110 eV, and by up to 16% at a few eV.", "formulas": "ZBL, Kr–C and Molière aren't calculations of this pair. They're the general screened Coulomb formulas that simulators of sputtering and implantation use, with the last two on Firsov's screening length, as in SDTrimSP's manual (Mutzke et al., report IPP 2019-02).", "numerical_checks": "A sample of 89 pairs was searched again, about twice as widely. Atoms with open d shells are the hardest to search, and there is one such atom in 39 of those pairs, and two in 14. Of the sample's 1845 distances, the second search was over 0.05 eV lower at 5 (at worst by 0.08 eV, for Mg–La at 2.2 Å, or 4% of its energy of 2.11 eV), and the first at 4 (at worst by 0.12 eV, for Br–Zr at 2 Å, or 7.1% of its energy of -1.67 eV). At 24 test geometries of 12 pairs, a much finer grid, exact integrals on the same density, and dropping fewer nearly dependent functions each moved r²SCAN's repulsion by at most 0.004 eV, and at most 0.7%.", "lab_check": "This sort of pair hasn't been checked against measurements, which we have only for pairs of noble gases. Pairs of noble gases missed our check against 26 curves of 14 pairs, which were fitted to the scattering of fast beams between 1954 and 1974, and mostly come from one review (Leonas, Sov. Phys. Usp. 15, 266 (1973)). At the middles of those curves, from 0.4 to 78 eV, r²SCAN's closest approach is off by a mean 5.4% (the mark was 5%, the signed mean is +3.7% and the worst 13%), CCSD(T)'s by 5.4% and the ZBL formula's by 9.7%. In its changes between pairs, of a mean 0.61 Å, r²SCAN is off by 21% (the mark was a third), with the right sign in 219 of the 222 over 0.1 Å.", "doubts": ["All the methods lack spin–orbit coupling, which is strong in Ir. In rough tests of six pairs with W, Pt, Pb or Bi (smeared r²SCAN without spin, in the double-zeta basis), it raised the repulsion by 8 to 48% at 2 to 5 eV, and moved it by up to 5% near 35 eV, and by at most 0.6% over 200 eV. So the last few eV are probably too low, and the free atom's spin needn't be the real one's."], "free_atoms_in_r²SCAN": {"Sb": {"spin": 3, "highest_filled_level_eV": -5.83}, "Ir": {"spin": 3, "highest_filled_level_eV": -5.71}}, "energies_eV": [{"distance_Å": 0.4, "r²SCAN": 8503.2, "LDA": 8480.5, "PBE0": 8497.4, "ωB97M-V": 8502.1, "Hartree–Fock": 8513.3, "ZBL": 9396.5, "Kr–C": 8161.2, "Molière": 9904.0}, {"distance_Å": 0.45, "r²SCAN": 5909.5, "LDA": 5890.8, "PBE0": 5905.6, "ωB97M-V": 5909.6, "Hartree–Fock": 5919.6, "ZBL": 6615.6, "Kr–C": 5671.6, "Molière": 7149.8}, {"distance_Å": 0.5, "r²SCAN": 4246.6, "LDA": 4231.2, "PBE0": 4243.9, "ωB97M-V": 4247.2, "Hartree–Fock": 4256.3, "ZBL": 4765.0, "Kr–C": 4031.4, "Molière": 5239.1}, {"distance_Å": 0.6, "r²SCAN": 2351.3, "LDA": 2339.3, "PBE0": 2349.9, "ωB97M-V": 2352.6, "Hartree–Fock": 2363.0, "ZBL": 2606.0, "Kr–C": 2148.1, "Molière": 2904.1}, {"distance_Å": 0.7, "r²SCAN": 1352.2, "LDA": 1342.4, "PBE0": 1351.1, "ωB97M-V": 1353.3, "Hartree–Fock": 1362.7, "ZBL": 1502.6, "Kr–C": 1206.9, "Molière": 1658.7}, {"distance_Å": 0.8, "r²SCAN": 799.2, "LDA": 791.6, "PBE0": 798.7, "ωB97M-V": 800.3, "Hartree–Fock": 808.2, "ZBL": 901.4, "Kr–C": 704.1, "Molière": 967.7}, {"distance_Å": 0.9, "r²SCAN": 491.6, "LDA": 485.4, "PBE0": 491.2, "ωB97M-V": 492.4, "Hartree–Fock": 499.2, "MP2": 496.1, "CCSD(T)": 497.1, "ZBL": 558.2, "Kr–C": 421.9, "Molière": 573.6}, {"distance_Å": 1.0, "r²SCAN": 311.3, "LDA": 306.0, "PBE0": 311.1, "ωB97M-V": 312.0, "Hartree–Fock": 318.4, "MP2": 314.2, "CCSD(T)": 315.3, "ZBL": 355.1, "Kr–C": 257.8, "Molière": 344.2}, {"distance_Å": 1.1, "r²SCAN": 199.7, "LDA": 195.1, "PBE0": 199.6, "ωB97M-V": 200.3, "Hartree–Fock": 206.5, "MP2": 201.6, "CCSD(T)": 202.9, "ZBL": 231.3, "Kr–C": 159.8, "Molière": 208.7}, {"distance_Å": 1.2, "r²SCAN": 128.6, "LDA": 124.7, "PBE0": 128.7, "ωB97M-V": 129.3, "Hartree–Fock": 134.9, "MP2": 129.8, "CCSD(T)": 131.1, "ZBL": 153.9, "Kr–C": 100.2, "Molière": 127.6}, {"distance_Å": 1.3, "r²SCAN": 83.04, "LDA": 79.5, "PBE0": 83.19, "ωB97M-V": 83.83, "Hartree–Fock": 88.8, "MP2": 83.33, "CCSD(T)": 84.75, "ZBL": 104.3, "Kr–C": 63.34, "Molière": 78.52}, {"distance_Å": 1.4, "r²SCAN": 52.61, "LDA": 49.13, "PBE0": 52.68, "ωB97M-V": 53.26, "Hartree–Fock": 58.4, "MP2": 51.95, "CCSD(T)": 53.49, "ZBL": 72.01, "Kr–C": 40.34, "Molière": 48.62}, {"distance_Å": 1.5, "r²SCAN": 32.02, "LDA": 28.89, "PBE0": 32.13, "ωB97M-V": 32.64, "Hartree–Fock": 37.86, "MP2": 31.08, "CCSD(T)": 32.58, "ZBL": 50.48, "Kr–C": 25.83, "Molière": 30.26}, {"distance_Å": 1.6, "r²SCAN": 18.59, "LDA": 15.73, "PBE0": 18.74, "ωB97M-V": 19.19, "Hartree–Fock": 24.18, "MP2": 17.5, "CCSD(T)": 18.95, "ZBL": 35.89, "Kr–C": 16.63, "Molière": 18.92}, {"distance_Å": 1.8, "r²SCAN": 4.309, "LDA": 1.798, "PBE0": 4.505, "ωB97M-V": 4.889, "Hartree–Fock": 9.615, "MP2": 3.075, "CCSD(T)": 4.454, "ZBL": 18.8, "Kr–C": 6.971, "Molière": 7.479}, {"distance_Å": 2.0, "r²SCAN": -1.243, "LDA": -3.536, "PBE0": -0.99, "ωB97M-V": -0.61, "Hartree–Fock": 3.359, "MP2": -2.556, "CCSD(T)": -1.201, "ZBL": 10.24, "Kr–C": 2.96, "Molière": 2.993}, {"distance_Å": 2.2, "r²SCAN": -2.874, "LDA": -5.033, "PBE0": -2.562, "ωB97M-V": -2.19, "Hartree–Fock": 0.771, "MP2": -4.307, "CCSD(T)": -2.927, "ZBL": 5.733, "Kr–C": 1.27, "Molière": 1.21}], "closest_approach": {"about": "The turning point of a head-on collision with that energy in the centre-of-mass frame, by interpolating each method's energies.", "values": [{"energy_eV": 1, "distance_Å": {"r²SCAN": 1.891, "LDA": 1.82, "PBE0": 1.899, "ωB97M-V": 1.913, "Hartree–Fock": 2.168, "MP2": 1.853, "CCSD(T)": 1.895, "ZBL": 2.843, "Kr–C": 2.257, "Molière": 2.242}, "formulas'_errors_in_%_of_r²SCAN's_distance": {"ZBL": 50.3, "Kr–C": 19.3, "Molière": 18.6}, "of_the_methods_but_Hartree–Fock": {"spread_in_%_of_r²SCAN's_distance": 4.9, "against_ZBL": "all stop the atoms closer together"}}, {"energy_eV": 3, "distance_Å": {"r²SCAN": 1.832, "LDA": 1.772, "PBE0": 1.838, "ωB97M-V": 1.848, "Hartree–Fock": 2.018, "MP2": 1.802, "CCSD(T)": 1.836, "ZBL": 2.433, "Kr–C": 1.997, "Molière": 2.0}, "formulas'_errors_in_%_of_r²SCAN's_distance": {"ZBL": 32.8, "Kr–C": 9.0, "Molière": 9.1}, "of_the_methods_but_Hartree–Fock": {"spread_in_%_of_r²SCAN's_distance": 4.1, "against_ZBL": "all stop the atoms closer together"}}, {"energy_eV": 10, "distance_Å": {"r²SCAN": 1.697, "LDA": 1.662, "PBE0": 1.7, "ωB97M-V": 1.706, "Hartree–Fock": 1.792, "MP2": 1.681, "CCSD(T)": 1.7, "ZBL": 2.008, "Kr–C": 1.717, "Molière": 1.737}, "formulas'_errors_in_%_of_r²SCAN's_distance": {"ZBL": 18.3, "Kr–C": 1.1, "Molière": 2.4}, "of_the_methods_but_Hartree–Fock": {"spread_in_%_of_r²SCAN's_distance": 2.6, "against_ZBL": "all stop the atoms closer together"}}, {"energy_eV": 30, "distance_Å": {"r²SCAN": 1.513, "LDA": 1.493, "PBE0": 1.513, "ωB97M-V": 1.517, "Hartree–Fock": 1.552, "MP2": 1.507, "CCSD(T)": 1.516, "ZBL": 1.654, "Kr–C": 1.466, "Molière": 1.502}, "formulas'_errors_in_%_of_r²SCAN's_distance": {"ZBL": 9.4, "Kr–C": -3.1, "Molière": -0.7}, "of_the_methods_but_Hartree–Fock": {"spread_in_%_of_r²SCAN's_distance": 1.5, "against_ZBL": "all stop the atoms closer together"}}, {"energy_eV": 100, "distance_Å": {"r²SCAN": 1.258, "LDA": 1.25, "PBE0": 1.258, "ωB97M-V": 1.26, "Hartree–Fock": 1.272, "MP2": 1.259, "CCSD(T)": 1.262, "ZBL": 1.311, "Kr–C": 1.2, "Molière": 1.25}, "formulas'_errors_in_%_of_r²SCAN's_distance": {"ZBL": 4.3, "Kr–C": -4.6, "Molière": -0.6}, "of_the_methods_but_Hartree–Fock": {"spread_in_%_of_r²SCAN's_distance": 1.0, "against_ZBL": "all stop the atoms closer together"}}, {"energy_eV": 300, "distance_Å": {"r²SCAN": 1.008, "LDA": 1.004, "PBE0": 1.008, "ωB97M-V": 1.009, "Hartree–Fock": 1.014, "MP2": 1.01, "CCSD(T)": 1.011, "ZBL": 1.039, "Kr–C": 0.969, "Molière": 1.027}, "formulas'_errors_in_%_of_r²SCAN's_distance": {"ZBL": 3.0, "Kr–C": -3.9, "Molière": 1.9}, "of_the_methods_but_Hartree–Fock": {"spread_in_%_of_r²SCAN's_distance": 0.7, "against_ZBL": "all stop the atoms closer together"}}, {"energy_eV": 1000, "distance_Å": {"r²SCAN": 0.757, "LDA": 0.755, "PBE0": 0.756, "ωB97M-V": 0.757, "Hartree–Fock": 0.758, "ZBL": 0.779, "Kr–C": 0.734, "Molière": 0.794}, "formulas'_errors_in_%_of_r²SCAN's_distance": {"ZBL": 3.0, "Kr–C": -3.0, "Molière": 4.9}, "of_the_methods_but_Hartree–Fock": {"spread_in_%_of_r²SCAN's_distance": 0.2, "against_ZBL": "all stop the atoms closer together"}}, {"energy_eV": 3000, "distance_Å": {"r²SCAN": 0.558, "LDA": 0.557, "PBE0": 0.557, "ωB97M-V": 0.558, "Hartree–Fock": 0.558, "ZBL": 0.576, "Kr–C": 0.546, "Molière": 0.594}, "formulas'_errors_in_%_of_r²SCAN's_distance": {"ZBL": 3.3, "Kr–C": -2.1, "Molière": 6.6}, "of_the_methods_but_Hartree–Fock": {"spread_in_%_of_r²SCAN's_distance": 0.1, "against_ZBL": "all stop the atoms closer together"}}]}, "momentum_transfer_cross_section": {"about": "The classical scattering integral of 1 − cos θ over the impact area, at that energy in the centre-of-mass frame, by our own quadrature. A calculated curve counts only where it's positive, so the pair's attraction is left out. The nuclear stopping is the energy that the moving atom loses to one at rest, integrated over the impact area, and so is that area times half its loss in a head-on collision. It's for the elements' mean masses, and leaves out electronic stopping.", "values": [{"energy_eV": 100, "area_Å²": {"r²SCAN": 5.65, "LDA": 5.57, "PBE0": 5.65, "ωB97M-V": 5.67, "MP2": 5.65, "CCSD(T)": 5.69, "ZBL": 6.19, "Kr–C": 5.1, "Molière": 5.46}, "formulas'_errors_in_%_of_r²SCAN's_area": {"ZBL": 9.5, "Kr–C": -9.8, "Molière": -3.4}, "nuclear_stopping": {"Sb on Ir": {"energy_in_the_laboratory_eV": 163, "eV_Å²": {"r²SCAN": 438.0, "ZBL": 480.0}}, "Ir on Sb": {"energy_in_the_laboratory_eV": 258, "eV_Å²": {"r²SCAN": 692.0, "ZBL": 758.0}}}}, {"energy_eV": 300, "area_Å²": {"r²SCAN": 3.75, "LDA": 3.72, "PBE0": 3.75, "ωB97M-V": 3.75, "MP2": 3.77, "CCSD(T)": 3.77, "ZBL": 3.95, "Kr–C": 3.4, "Molière": 3.77}, "formulas'_errors_in_%_of_r²SCAN's_area": {"ZBL": 5.4, "Kr–C": -9.2, "Molière": 0.7}, "nuclear_stopping": {"Sb on Ir": {"energy_in_the_laboratory_eV": 490, "eV_Å²": {"r²SCAN": 872.0, "ZBL": 919.0}}, "Ir on Sb": {"energy_in_the_laboratory_eV": 774, "eV_Å²": {"r²SCAN": 1380.0, "ZBL": 1450.0}}}}, {"energy_eV": 1000, "area_Å²": {"r²SCAN": 2.16, "LDA": 2.15, "PBE0": 2.16, "ωB97M-V": 2.16, "ZBL": 2.28, "Kr–C": 2.02, "Molière": 2.33}, "formulas'_errors_in_%_of_r²SCAN's_area": {"ZBL": 5.5, "Kr–C": -6.6, "Molière": 7.8}, "nuclear_stopping": {"Sb on Ir": {"energy_in_the_laboratory_eV": 1633, "eV_Å²": {"r²SCAN": 1680.0, "ZBL": 1770.0}}, "Ir on Sb": {"energy_in_the_laboratory_eV": 2579, "eV_Å²": {"r²SCAN": 2650.0, "ZBL": 2790.0}}}}, {"energy_eV": 3000, "area_Å²": {"r²SCAN": 1.22, "LDA": 1.22, "PBE0": 1.22, "ωB97M-V": 1.22, "ZBL": 1.29, "Kr–C": 1.16, "Molière": 1.37}, "formulas'_errors_in_%_of_r²SCAN's_area": {"ZBL": 5.8, "Kr–C": -5.3, "Molière": 12.2}, "nuclear_stopping": {"Sb on Ir": {"energy_in_the_laboratory_eV": 4900, "eV_Å²": {"r²SCAN": 2840.0, "ZBL": 3000.0}}, "Ir on Sb": {"energy_in_the_laboratory_eV": 7736, "eV_Å²": {"r²SCAN": 4480.0, "ZBL": 4740.0}}}}]}, "electronic_states": {"about": "In r²SCAN. The screening is the energy as a share of the bare nuclei's repulsion. The spin is the excess of electrons with one spin over those with the other, or 2S. Where S² is well over S(S + 1), the determinant mixes several spin states, and its spin needn't be the true ground state's. Other methods' spins are given where their lowest configuration's differs. A dipole is positive if the second atom's end is. The next configuration's energy is over the lowest's, and is given only where one that was run lies within 1 eV. It has to differ in its numbers of σ, π, δ or φ electrons, or of doubly filled orbitals.", "values": [{"distance_Å": 0.4, "screening": 0.0601, "electrons": "44 σ, 52 π, 24 δ, 8 φ", "spin": 0, "S²": 0.0, "highest_filled_level_eV": -5.73, "dipole_D": 1.69, "starts_tried": 7}, {"distance_Å": 0.45, "screening": 0.047, "electrons": "44 σ, 52 π, 24 δ, 8 φ", "spin": 0, "S²": 0.0, "highest_filled_level_eV": -5.7, "dipole_D": 1.47, "spin_in_other_methods": {"Hartree–Fock": 2}, "next_configuration_eV": 0.27, "starts_tried": 18}, {"distance_Å": 0.5, "screening": 0.0375, "electrons": "45 σ, 52 π, 24 δ, 7 φ", "spin": 2, "S²": 2.01, "highest_filled_level_eV": -5.29, "dipole_D": 0.94, "next_configuration_eV": 0.28, "starts_tried": 17}, {"distance_Å": 0.6, "screening": 0.0249, "electrons": "46 σ, 52 π, 24 δ, 6 φ", "spin": 0, "S²": 1.0, "highest_filled_level_eV": -2.27, "dipole_D": 0.34, "spin_in_other_methods": {"LDA": 2, "PBE0": 2, "ωB97M-V": 2, "Hartree–Fock": 2}, "next_configuration_eV": 0.77, "starts_tried": 21}, {"distance_Å": 0.7, "screening": 0.0167, "electrons": "46 σ, 54 π, 24 δ, 4 φ", "spin": 2, "S²": 2.01, "highest_filled_level_eV": -3.37, "dipole_D": -3.12, "next_configuration_eV": 0.93, "starts_tried": 19}, {"distance_Å": 0.8, "screening": 0.0113, "electrons": "46 σ, 54 π, 24 δ, 4 φ", "spin": 2, "S²": 2.01, "highest_filled_level_eV": -4.22, "dipole_D": -2.92, "next_configuration_eV": 0.99, "starts_tried": 12}, {"distance_Å": 0.9, "screening": 0.00782, "electrons": "46 σ, 54 π, 24 δ, 4 φ", "spin": 2, "S²": 2.01, "highest_filled_level_eV": -5.28, "dipole_D": -2.36, "spin_in_other_methods": {"MP2": 0, "CCSD(T)": 0}, "starts_tried": 10}, {"distance_Å": 1.0, "screening": 0.00551, "electrons": "46 σ, 54 π, 24 δ, 4 φ", "spin": 2, "S²": 2.01, "highest_filled_level_eV": -5.62, "dipole_D": -1.66, "next_configuration_eV": 0.95, "starts_tried": 10}, {"distance_Å": 1.1, "screening": 0.00388, "electrons": "46 σ, 54 π, 24 δ, 4 φ", "spin": 2, "S²": 2.01, "highest_filled_level_eV": -5.32, "dipole_D": -1.14, "next_configuration_eV": 0.9, "starts_tried": 11}, {"distance_Å": 1.2, "screening": 0.00273, "electrons": "46 σ, 54 π, 24 δ, 4 φ", "spin": 2, "S²": 2.02, "highest_filled_level_eV": -4.91, "dipole_D": -0.72, "next_configuration_eV": 0.89, "starts_tried": 33}, {"distance_Å": 1.3, "screening": 0.00191, "electrons": "47 σ, 53 π, 24 δ, 4 φ", "spin": 2, "S²": 2.01, "highest_filled_level_eV": -4.35, "dipole_D": -1.71, "next_configuration_eV": 0.16, "starts_tried": 34}, {"distance_Å": 1.4, "screening": 0.0013, "electrons": "48 σ, 52 π, 24 δ, 4 φ", "spin": 0, "S²": 0.0, "highest_filled_level_eV": -4.18, "dipole_D": -1.22, "spin_in_other_methods": {"Hartree–Fock": 2}, "next_configuration_eV": 0.13, "starts_tried": 37}, {"distance_Å": 1.5, "screening": 0.000849, "electrons": "48 σ, 52 π, 24 δ, 4 φ", "spin": 0, "S²": 0.0, "highest_filled_level_eV": -4.93, "dipole_D": -0.86, "starts_tried": 22}, {"distance_Å": 1.6, "screening": 0.000526, "electrons": "48 σ, 52 π, 24 δ, 4 φ", "spin": 0, "S²": 0.0, "highest_filled_level_eV": -5.38, "dipole_D": -0.69, "starts_tried": 22}, {"distance_Å": 1.8, "screening": 0.000137, "electrons": "48 σ, 52 π, 24 δ, 4 φ", "spin": 0, "S²": 0.0, "highest_filled_level_eV": -4.98, "dipole_D": -0.69, "starts_tried": 29}, {"distance_Å": 2.0, "screening": -4.4e-05, "electrons": "48 σ, 52 π, 24 δ, 4 φ", "spin": 0, "S²": 0.0, "highest_filled_level_eV": -4.7, "dipole_D": -0.84, "spin_in_other_methods": {"Hartree–Fock": 2}, "next_configuration_eV": 0.56, "starts_tried": 30}, {"distance_Å": 2.2, "screening": -0.000112, "electrons": "48 σ, 52 π, 24 δ, 4 φ", "spin": 0, "S²": 0.0, "highest_filled_level_eV": -4.59, "dipole_D": -0.95, "spin_in_other_methods": {"ωB97M-V": 2, "Hartree–Fock": 4}, "next_configuration_eV": 0.09, "starts_tried": 37}]}, "convergence_with_the_basis": [{"distance_Å": 0.6, "r²SCAN_eV": {"double_zeta": 2384.4, "triple_zeta": 2351.3, "quadruple_zeta": 2341.6}, "triple_over_quadruple_in_%": 0.4}, {"distance_Å": 1.0, "r²SCAN_eV": {"double_zeta": 317.3, "triple_zeta": 311.3, "quadruple_zeta": 309.3}, "triple_over_quadruple_in_%": 0.6}, {"distance_Å": 1.5, "r²SCAN_eV": {"double_zeta": 32.71, "triple_zeta": 32.02, "quadruple_zeta": 31.81}, "triple_over_quadruple_in_%": 0.7}, {"distance_Å": 1.8, "r²SCAN_eV": {"double_zeta": 4.614, "triple_zeta": 4.309, "quadruple_zeta": 4.227}, "triple_over_quadruple_in_%": 1.9}], "against_VASP": {"about": "How close VASP's PAW files can come. These are other runs than those above: r²SCAN without spin and with Fermi smearing of 0.3 eV, for the pair and its atoms, so that both codes treat spin and occupations alike. The values are free energies. VASP had its PBE-made files, a cubic box of 11 Å and the stated cutoff. Its error is against PySCF with all electrons, and includes those of its frozen cores, its overlapping spheres, its cutoff and its box, and that of PySCF's basis. The box's reached 3.5% in tests with Cs, at 3 eV. VASP's error is given as a percentage only where the all-electron repulsion is over 3 eV. A null is a run that didn't converge or finish, as VASP's may not where its spheres overlap far.", "values": [{"distance_Å": 1.1, "all_electrons_eV": 198.1, "VASP_eV": {"Sb and Ir at 400 eV": 55.94, "Sb_sv_GW and Ir_sv_GW at 900 eV": 225.4}, "error_in_%": {"Sb and Ir at 400 eV": -71.8, "Sb_sv_GW and Ir_sv_GW at 900 eV": 13.7}}, {"distance_Å": 1.2, "all_electrons_eV": 127.1, "VASP_eV": {"Sb and Ir at 400 eV": 43.64, "Sb_sv_GW and Ir_sv_GW at 900 eV": 139.5}, "error_in_%": {"Sb and Ir at 400 eV": -65.7, "Sb_sv_GW and Ir_sv_GW at 900 eV": 9.7}}, {"distance_Å": 1.3, "all_electrons_eV": 81.38, "VASP_eV": {"Sb and Ir at 400 eV": 34.0, "Sb_sv_GW and Ir_sv_GW at 900 eV": 86.08}, "error_in_%": {"Sb and Ir at 400 eV": -58.2, "Sb_sv_GW and Ir_sv_GW at 900 eV": 5.8}}, {"distance_Å": 1.4, "all_electrons_eV": 50.87, "VASP_eV": {"Sb and Ir at 400 eV": 25.63, "Sb_sv_GW and Ir_sv_GW at 900 eV": 52.46}, "error_in_%": {"Sb and Ir at 400 eV": -49.6, "Sb_sv_GW and Ir_sv_GW at 900 eV": 3.1}}, {"distance_Å": 1.5, "all_electrons_eV": 30.53, "VASP_eV": {"Sb and Ir at 400 eV": 17.93, "Sb_sv_GW and Ir_sv_GW at 900 eV": 31.0}, "error_in_%": {"Sb and Ir at 400 eV": -41.3, "Sb_sv_GW and Ir_sv_GW at 900 eV": 1.6}}, {"distance_Å": 1.6, "all_electrons_eV": 17.14, "VASP_eV": {"Sb and Ir at 400 eV": 11.16, "Sb_sv_GW and Ir_sv_GW at 900 eV": 17.24}, "error_in_%": {"Sb and Ir at 400 eV": -34.9, "Sb_sv_GW and Ir_sv_GW at 900 eV": 0.6}}, {"distance_Å": 1.8, "all_electrons_eV": 2.789, "VASP_eV": {"Sb and Ir at 400 eV": 1.578, "Sb_sv_GW and Ir_sv_GW at 900 eV": 2.739}}, {"distance_Å": 2.0, "all_electrons_eV": -2.891, "VASP_eV": {"Sb and Ir at 400 eV": -3.121, "Sb_sv_GW and Ir_sv_GW at 900 eV": -2.934}}, {"distance_Å": 2.2, "all_electrons_eV": -4.699, "VASP_eV": {"Sb and Ir at 400 eV": -4.737, "Sb_sv_GW and Ir_sv_GW at 900 eV": -4.719}}, {"distance_Å": 2.4, "all_electrons_eV": -4.826, "VASP_eV": {"Sb and Ir at 400 eV": -4.821, "Sb_sv_GW and Ir_sv_GW at 900 eV": -4.831}}]}, "run_times": ["a free atom's levels in PySCF, in r²SCAN and then Hartree–Fock, to choose its frozen core, 2 runs (1 atoms): 10 to 17 s each on 16 vCPUs (AMD EPYC).", "all-electron runs of a free atom in PySCF: a search of its configurations in r²SCAN, and then LDA, PBE0, ωB97M-V, Hartree–Fock, MP2 and CCSD(T), 2 runs (1 atoms): 137 to 340 s each on 16 vCPUs (AMD EPYC).", "all-electron runs of the pair at each distance in PySCF: a search of its configurations in r²SCAN, and then LDA, PBE0, ωB97M-V, Hartree–Fock, MP2 and CCSD(T) (2 atoms): 8,198 s on 32 vCPUs (Intel Xeon).", "a search of the pair's configurations, in all-electron Hartree–Fock in PySCF (2 atoms): 4,926 s on 32 vCPUs (Intel Xeon).", "all-electron runs of a free atom in PySCF, from each high-spin filling of its s and d orbitals: r²SCAN, LDA, PBE0, ωB97M-V, Hartree–Fock, MP2 and CCSD(T) (1 atoms): 779 s on 16 vCPUs (AMD EPYC).", "all-electron r²SCAN single points without spin in PySCF, of the pair and its atoms (2 atoms): 589 s on 16 vCPUs (AMD EPYC)."]}